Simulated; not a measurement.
{"formula": "RbCd2InBr6", "space_group": "C2/c", "property": "relaxed structure and formation energy", "method": {"name": "r²SCAN+rVV10", "program": "dft"}, "notes": ["The hull is built from a list of measured and predicted phases of these elements, in the same method. Most of those were relaxed by a learned potential and then loosely by DFT, which in a few left the potential's cell as it was.", "A label such as Br1 counts that element's sites, in the structure's order.", "The formation energy is relative to bcc Rb, hcp Cd, fcc In and solid Br₂.", "Our list of phases has no other structure of this formula, so none was compared.", "The gap of a halide in r²SCAN+rVV10 is typically 25 to 35% too narrow, by our tests."], "caution": "Some of these results are doubtful; see the notes after them.", "values": {"formation_energy_eV_per_atom": -1.121, "energy_above_hull_meV_per_atom": 74, "cohesive_energy_eV_per_atom": 2.62, "band_gap_eV": 2.38, "gap_is_direct": false, "least_direct_gap_eV": 2.42, "density_g_per_cm3": 4.45, "volume_Å3_per_atom": 33.74, "magnetic_order": "none", "dimensions_of_bonding": 3, "is_polar": false, "nearest_neighbours_Å": {"Cd–Br": 2.61, "In–Br": 3.15, "Rb–Br": 3.42}, "neighbours": {"Rb": "8 Br at 3.42 to 3.67 Å", "Cd": "5 Br at 2.61 to 2.91 Å", "In": "6 Br (2 at 3.15, 2 at 3.21 and 2 at 3.23 Å)", "Br1": "1 Cd at 2.61 Å, 2 In at 3.15 and 3.21 Å and 1 Rb at 3.42 Å", "Br2": "2 Cd at 2.63 and 2.91 Å (111° apart) and 2 Rb at 3.45 and 3.66 Å", "Br3": "2 Cd at 2.66 and 2.91 Å (96° apart), 1 In at 3.23 Å and 1 Rb at 3.67 Å"}, "shortest_distances_of_other_pairs_Å": {"In–In": 3.99}, "lowest_mixture_of_other_formulas": [{"formula": "CdInBr3", "space_group": "Pnma", "share_of_atoms": 0.5, "formation_energy_eV_per_atom": -0.927, "structure_is_from": "the Materials Project"}, {"formula": "RbCdBr3", "space_group": "Pnma", "share_of_atoms": 0.5, "formation_energy_eV_per_atom": -1.463, "structure_is_from": "the Materials Project"}], "energy_above_that_mixture_meV_per_atom": 74}, "structure": {"cell": {"a": 15.317, "b": 11.753, "c": 7.575, "beta": 98.28}, "sites": [["Rb", "4e", 0, 0.1595, 0.25], ["Cd", "8f", 0.2376, 0.1088, 0.6595], ["In", "4e", 0, 0.5529, 0.25], ["Br", "8f", 0.1244, 0.369, 0.0972], ["Br", "8f", 0.1449, 0.0413, 0.9528], ["Br", "8f", 0.1527, 0.3055, 0.5938]], "relaxed_in": "r²SCAN+rVV10", "before_relaxation": {"source": "a calculated one from the Alexandria database", "space_group": "C2/c", "cell": {"a": 15.374, "b": 13.609, "c": 8.014, "beta": 103.84}, "sites": [["Rb", "4e", 0, 0.1806, 0.25], ["Cd", "8f", 0.2139, 0.0947, 0.7463], ["In", "4e", 0, 0.5979, 0.25], ["Br", "8f", 0.1131, 0.4041, 0.156], ["Br", "8f", 0.1337, 0.0353, 0.9981], ["Br", "8f", 0.1425, 0.2618, 0.6321]]}}, "notes_on_the_results": {"notes": ["DFT reaches this structure both by itself and after a learned potential has taken the relaxation's first steps. No distortion of lower symmetry was looked for, except any that an order of spins or orbitals brings, so the crystal may be unstable against one.", "The crystal's relaxation moved far from the starting structure.", "Through its 5 Br, Cd shares an edge with 1 Cd, and corners with 2 Cd (Cd–Br–Cd 111°) and 4 In. Through its 6 Br, In shares edges with 2 In, and corners with 8 Cd. That count leaves out Rb.", "No moments survive from a start with parallel spins.", "The band gap is indirect, from a point near k = (0.86, 0, −0.3) to the zone-boundary point k = (1, 0, 0). At their nearest, the two edges' k-points lie 0.27 Å⁻¹ apart. The least direct gap lies at the zone-boundary point k = (1, 0, 0). Here k is in the reciprocal axes of the conventional cell."], "on_the_method": {"known_error": "On compounds with a large volume per atom in our tests, it missed measured formation enthalpies by 0.06 eV per atom and volumes by 1.7% on average. Its competing phases and elements may have used any of our builds. Put on one zero, their energies agreed within 0.13 meV per atom in nine of ten, but about one magnetic run in fifty ended in another state."}}, "run_times": {"relaxation_and_ground_state": ["The learned potential PET-MAD, first guess at the structure, which DFT may not use (20 atoms): 18 s on 4 vCPUs (AMD EPYC).", "r²SCAN+rVV10 single point, 2 runs (20 atoms, 12 k-points, spin-polarised): 12 s each on 16 vCPUs (Intel Xeon).", "r²SCAN+rVV10 relaxation, 5 runs (20 atoms): from 9 s (8 k-points, 3 steps) to 31 s (12 k-points, 12 steps) on 16 vCPUs, summing to 92 s.", "r²SCAN+rVV10 single point with band energies, 3 runs (20 atoms, 18 k-points): from 9 s (bands at 15 k-points) to 21 s (bands at 60 k-points) on 16 vCPUs (Intel Xeon), summing to 40 s.", "Together these used 43 vCPU-minutes."]}}